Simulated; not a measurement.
{"formula": "La2SeS2", "space_group": "Immm", "property": "electronic permittivity and Born charges", "method": {"name": "HSE06 perturbation theory, with the ions held, on the structure from r²SCAN+rVV10", "program": "dft", "known_error": "In our tests of HSE06 on 19 crystals without moments, the electronic permittivity was typically 2% from the measured one, and at worst 35% too low."}, "notes": ["The indices and the reflectance, at normal incidence, hold well below the gap and above the vibrations, and the polarisability is by Clausius and Mossotti's relation. A single permittivity is a mean over directions, and the single index and the reflectance follow from the mean electronic permittivity. The principal indices are listed lowest first, and the birefringence is their spread.", "Tensors have x along a and y in the plane of a and b, and a Born tensor is that of the atom at its site's listed position, with a row for each direction of the field.", "The structure's stability wasn't tested in HSE06.", "The remaining notes are on the crystal's structure and ground state.", "The gap in r²SCAN+rVV10 is typically 20 to 30% too narrow, by our tests."], "caution": "Some of these results are doubtful; see the notes after them.", "structure": {"cell": {"a": 4.32, "b": 5.553, "c": 13.744}, "sites": [["La", "4i", 0, 0, 0.1563], ["Se", "2b", 0, 0.5, 0.5], ["S", "4j", 0.5, 0, 0.2936]], "relaxed_in": "r²SCAN+rVV10", "starting_structure": "a calculated one from the Alexandria database"}, "values": {"electronic_permittivity": 5.0, "refractive_index": 2.24, "principal_refractive_indices": [2.193, 2.195, 2.317], "birefringence": 0.125, "reflectance_below_the_gap": 0.146, "electronic_polarisability_Å3_per_formula_unit": 22.5, "electronic_permittivity_tensor": [[5.37, 0, 0], [0, 4.82, 0], [0, 0, 4.81]], "born_charges_e": [{"site": "La", "mean": 3.96, "tensor": [[4.35, 0, 0], [0, 3.89, 0], [0, 0, 3.63]]}, {"site": "Se", "mean": -2.63, "tensor": [[-3.65, 0, 0], [0, -0.82, 0], [0, 0, -3.41]]}, {"site": "S", "mean": -2.65, "tensor": [[-2.52, 0, 0], [0, -3.48, 0], [0, 0, -1.93]]}]}, "ground_state": {"method": "r²SCAN+rVV10", "program": "dft", "energy_above_hull_meV_per_atom": 111, "magnetic_order": "none"}, "notes_on_the_results": {"notes": ["Those differ slightly, which adds to the error of any difference between the runs, and can by itself fail a check.", "The field's k-mesh was a little too coarse. So HSE06's response is corrected by two thirds of the change that r²SCAN shows from that mesh to a converged one, since HSE06's electronic permittivity changed by about that share in our tests. Uncorrected, the mean electronic permittivity is 4.90.", "The remaining notes are on the crystal's structure and ground state.", "The crystal lies 111 meV per atom above another structure of this formula, one from our own calculations in space group Pnma."]}, "run_times": {"this_property": ["HSE06 single point (5 atoms, 24 k-points): 7 s on 16 vCPUs (Intel Xeon).", "HSE06 DFPT permittivity and Born charges with their ground state (5 atoms, 24 k-points): 8.2 min on 16 vCPUs (Intel Xeon).", "r²SCAN DFPT permittivity and Born charges with their ground state (5 atoms, 24 k-points): 71 s on 4 vCPUs (Intel Xeon).", "r²SCAN DFPT permittivity and Born charges with their ground state (5 atoms, 96 k-points, further k-points of its own for the field's response): 68 s on 4 vCPUs (Intel Xeon).", "Together these used 2.4 vCPU-hours."]}}